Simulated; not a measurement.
{"formula": "Pr2Ti3O8Cl2", "space_group": "Pbcn", "property": "band gap", "method": {"name": "HSE06, without phonons or spin–orbit coupling", "program": "our DFT code"}, "notes": ["Real 4f levels can lie within the gap, and absorb light below it.", "Coordinates of k are in the reciprocal axes of the conventional cell.", "The remaining notes are on the crystal's structure and ground state.", "Pr is calculated as trivalent, with its 4f electrons held in the core, so their moment and levels are left out. Its PAW file is pslibrary's, regenerated with an added f projector that was set by agreement with VASP.", "Pr's filled 4f level can really lie above the anions' bands, and narrow the gap greatly. Pr₂O₃'s measured optical gap is 3.9 eV (quoted by Boust et al., arXiv:2110.00400), while in our test HSE06 gave 5.3 with Pr's 4f shell frozen."], "values": {"band_gap_eV": 4.71, "gap_type": "direct", "valence_top_at": "Γ", "conduction_bottom_at": "Γ", "least_direct_gap_eV": 4.71}, "structure": {"cell": {"a": 14.832, "b": 11.682, "c": 5.051}, "sites": [["Pr", "8d", 0.1613, 0.1377, 0.0218], ["Ti", "4c", 0, 0.5906, 0.25], ["Ti", "8d", 0.1625, 0.4237, 0.1283], ["O", "8d", 0.0766, 0.4552, 0.4377], ["O", "8d", 0.081, 0.3198, 0.9252], ["O", "8d", 0.2202, 0.3, 0.2482], ["O", "8d", 0.237, 0.4693, 0.8291], ["Cl", "8d", 0.0748, 0.1039, 0.5169]], "relaxed_in": "r²SCAN", "starting_structure": "a calculated one from the Materials Project"}, "ground_state": {"method": "r²SCAN", "program": "our DFT code", "energy_above_hull_meV_per_atom": 0, "band_gap_eV": 3.53, "magnetic_order_without_4f_moments": "none"}, "notes_on_the_results": {"notes": ["The conduction bands are as low at the zone-boundary point k = (0.5, 0.5, 0), to within 0.01 eV."], "on_the_method": {"known_error": "In our tests on 35 oxides of early transition metals to which it gave over 4 eV, HSE06's gap was always wider than the measured one, mostly an edge of absorption, by 1.0 eV on average."}}, "run_times": {"this_property": ["Our DFT code, HSE06 single point with band energies (60 atoms, 6 k-points, bands at 6 k-points): 7.7 min on 32 vCPUs (AMD EPYC)."]}}